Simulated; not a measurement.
{"step": "acac* + H2O2* → Hacac* + OOH*", "abbreviations": {"Hacac": "acetylacetone (enol), C5H8O2", "acac": "acetylacetonate, C5H7O2"}, "face": "Ir(111)", "about": "Part of a network of reactions for the thermal atomic layer deposition of Ir on itself. The slab was cut from the crystal at rev-vdW-DF2's lattice (a = 3.859 Å), and is 11.1 Å thick, with its lowest 67% of atoms held. In rev-vdW-DF2's tests of this slab with Cl, CO and an adatom, a finer k-mesh than the energies' moved an energy of adsorption by up to 0.02 eV (1.0%), a wider cell (where the site was the same) by 0.05 eV (2.3%), and more held layers by 0.06 eV (2.9%), where the percentages are of those energies' mean size.", "method": "Plane-wave PAW DFT in our DFT code. rev-vdW-DF2 made the structures and vibrations, from starts that learned potentials proposed, and r²SCAN+rVV10, optB88-vdW and RPBE are single points on those structures. optB88-vdW is close kin to rev-vdW-DF2, so their agreement shows little, and RPBE has no dispersion, so it binds large fragments too weakly. A star marks what is adsorbed. Each fragment is alone in its cell on a clean face, where a film that grows is crowded and rough. Energies are electronic, with no zero-point energy unless they say so. The slab is Ir96, with its lowest 64 atoms held, in a cell of 1.03 nm² by 30 Å, with a dipole correction. Its k-mesh is 2×2 shifted for structures and 3×3 shifted for energies, which are extrapolated from a Gaussian smearing of 0.2 eV. Each energy had a search for lower electronic states. rev-vdW-DF2's also tested for a magnet, and the other methods have spin only where it found one. Wavenumbers are with the slab held still, so by the reduced mass the stretch of a bond to one of its atoms is too low, by up to about half where that atom is much the lighter. Reactants and products are each at their lowest found, and apart, from runs that aren't among those timed here. Atoms count as bonded within 1.22 times the sum of their covalent radii plus 0.1 Å, and hollows of different stacking aren't told apart.", "search": "The learned potential PET-MAD began 18 scans and 40 guesses with the bonds half made, and refined the lowest, which it also tried at 24 other places. Another learned potential climbed from 32 copies of the lowest tops. DFT tried 4 of the lowest paths, and a lower one may exist. Moves between sites and conformers are taken to be faster than the step. One calculator jumped between all these structures, which is the likely cause of any warning on its trajectory's energy.", "known_errors": ["Against 15 barriers of small molecules on Ru, Rh, Ir and NiAl, derived from measurements (three are those of functionals that match molecular beams, one of them RPBE), the mean absolute error was 0.41 eV (46% of the mean size) in rev-vdW-DF2, 0.50 (55%) in r²SCAN+rVV10, 0.35 (39%) in optB88-vdW and 0.16 (18%) in RPBE. On average rev-vdW-DF2 put the 7 from the gas 0.56 eV (77%) too low, the 5 splittings on the surface 0.29 eV (31%) too low and the 3 recombinations 0.28 eV (22%) too high. In rev-vdW-DF2, 29 differences between them of over 0.2 eV (0.87 on average) were 58% off, and 86% had the right sign. So rev-vdW-DF2 missed our pass mark (0.2 eV and 25%, with differences under 50% off and 85% right in sign). RPBE met it. Trends between faces are barely tested. No measured case had a halogen, a precursor or a large ligand, or was on Mo or a silicide.", "A random 162 steps were searched again on PET-MAD alone, about three times as hard and from another seed. In rev-vdW-DF2 its top was over 0.1 eV lower (about 14% of a typical barrier) in 24, and that much higher in 11. Only 10 of the lower ones were converged saddles that lead to the products, and those were at most 0.5 eV lower.", "As a test of the program alone, VASP made r²SCAN+rVV10 single points on the same structures for 1099 steps of smaller fragments without spin. Its barriers differed from our DFT code's by a mean 0.004 eV (0.6% of their mean size), and by at most 0.03."], "outcome": "The top is a saddle that was converged on DFT's forces, with a negative curvature along its mode. DFT relaxations from its two sides gave the structures before and after it. Those could stop at 0.05 eV/Å, so either may be a shelf and no true minimum.", "top_above_the_reactants_eV": {"rev-vdW-DF2": -0.11, "r²SCAN+rVV10": -0.11, "optB88-vdW": -0.1, "RPBE": 0.1, "range": "0.21 eV, 200% of their mean size (0.01 eV without RPBE)"}, "reaction_energy_eV": {"rev-vdW-DF2": 0.07, "r²SCAN+rVV10": 0.06, "optB88-vdW": 0.05, "RPBE": 0.15, "range": "0.10 eV, of values near zero (0.02 eV without RPBE)", "signs": "agree"}, "rates": {"about": "By transition-state theory, at kT/h over the highest in free energy of the top and the two sides, with no tunnelling, diffusion or count of equivalent paths. Where two fragments meet, a constant is per site, and is to be multiplied by both coverages. The adsorbate's atoms vibrate harmonically on a rigid slab, with imaginary modes and those under 50 cm⁻¹ raised to that, which understates the entropy of what is loosely bound.", "°C": [200, 300, 400], "forward": {"rev-vdW-DF2_zero_point_change_to_the_top_eV": -0.08, "rev-vdW-DF2_prefactor_over_the_top_at_300_°C_per_s": "4.6e+11", "log10_rate_constant_per_s": {"rev-vdW-DF2": [12.2, 12.4, 12.6], "r²SCAN+rVV10": [12.3, 12.5, 12.6], "optB88-vdW": [12.4, 12.6, 12.7], "RPBE": [11.3, 11.5, 11.5], "range": [1.1, 1.1, 1.2], "range_without_RPBE": [0.2, 0.2, 0.1]}}, "backward": {"rev-vdW-DF2_zero_point_change_to_the_top_eV": -0.09, "rev-vdW-DF2_prefactor_over_the_top_at_300_°C_per_s": "4.2e+11", "log10_rate_constant_per_s": {"rev-vdW-DF2": [13.0, 13.1, 13.1], "r²SCAN+rVV10": [13.0, 13.1, 13.1], "optB88-vdW": [13.0, 13.1, 13.1], "RPBE": [13.0, 12.9, 12.7], "range": [0.0, 0.2, 0.4], "range_without_RPBE": [0.0, 0.0, 0.0]}}}, "in_rev-vdW-DF2": {"apart": {"acac*": "O to 1 Ir (×2); C to 1 Ir (×2)", "H2O2*": "O to 1 Ir", "Hacac*": "O to 1 Ir (×2); C to 1 Ir (×2)", "OOH*": "O to 1 Ir"}, "along_the_path": {"before": {"eV_against_the_top_on_the_structures_mesh": -0.07, "parting_O17–H18_Å": 1.03, "forming_O14–H18_Å": 1.66, "bonded": "O to 1 Ir (×3); C to 1 Ir (×2)"}, "top": {"eV_against_the_top_on_the_structures_mesh": 0.0, "parting_O17–H18_Å": 1.23, "forming_O14–H18_Å": 1.24, "bonded": "O to 1 Ir (×3); C to 1 Ir (×2)"}, "after": {"eV_against_the_top_on_the_structures_mesh": -0.1, "parting_O17–H18_Å": 1.71, "forming_O14–H18_Å": 1.02, "bonded": "O to 1 Ir (×3); C to 1 Ir (×2)"}}, "at_the_top": {"bonds_to_the_slab_Å": {"O6–Ir(s)": [2.1], "C7–Ir(s)": [2.13], "C9–Ir(s)": [2.17], "O14–Ir(s)": [2.08], "O17–Ir(s)": [2.08]}, "own_bonds_Å": {"C1–C5": 1.49, "C5–O6": 1.26, "C5–C7": 1.47, "C7–C9": 1.54, "C9–C10": 1.52, "C9–O14": 1.44, "O15–O17": 1.49, "O14–H18": 1.24, "O17–H18": 1.23}, "bader_charge_e": -0.68, "bader_charges_e": {"C1": 0.01, "C5": 0.82, "O6": -1.06, "C7": -0.13, "C9": 0.35, "C10": 0.03, "O14": -0.98, "O15": -0.58, "O17": -0.55}, "work_function_eV": {"clean": 5.75, "with_it": 4.62}, "d_band_centre_of_the_bonded_atoms_when_clean_eV": -2.13, "largest_move_of_a_slab_atom_Å": 0.17, "wavenumbers_cm-1": "858i 66 86 118 131 142 152 181 205 209 230 248 260 274 301 327 385 411 431 521 566 574 603 655 716 783 861 923 965 976 997 1043 1069 1103 1207 1250 1310 1325 1342 1349 1399 1412 1414 1426 1530 1596 2903 2937 2981 2994 2996 3029 3061 3457", "structure_Å": "C1 0.00 0.00 4.06; H2 -1.10 0.09 3.99; H3 0.33 0.76 4.78; H4 0.26 -1.01 4.40; C5 0.57 0.27 2.70; O6 1.17 -0.67 2.13; C7 0.44 1.61 2.12; H8 -0.31 2.16 2.71; C9 1.76 2.39 2.07; C10 2.75 2.19 3.20; H11 3.10 1.15 3.25; H12 2.27 2.45 4.17; H13 3.62 2.84 3.06; O14 1.38 3.78 2.03; O15 -1.82 3.61 3.06; H16 -2.69 3.71 2.62; O17 -0.99 4.39 2.10; H18 0.17 4.01 2.22; Ir(s) 1.34 -0.61 0.03; Ir(s) -0.09 1.72 0.06; Ir(s) 2.65 1.85 0.16; Ir(s) 1.36 4.20 0.00; Ir(s) -1.42 4.16 0.07"}}, "notes": ["In rev-vdW-DF2, r²SCAN+rVV10, optB88-vdW, RPBE the top lies below the reactants or the products, so the barrier is only the rise to the higher of those."], "notes_on_the_results": {"doubts": ["The minimum just after the top lies 0.28 eV below the products apart, so the way back from there is that much higher.", "The minimum just before the top, with the reactants side by side, lies 0.20 eV below them apart, so the barrier from there is that much higher."]}, "run_times": ["a search for a fragment's poses with the learned potential PET-MAD (110 atoms): 351 s on 16 vCPUs (AMD EPYC).", "a search for a step's saddles with the learned potential PET-MAD (114 atoms): 3,639 s on 16 vCPUs (AMD EPYC).", "rev-vdW-DF2 search for a saddle and its ends in our DFT code, with the learned potential PET-MAD choosing the steps, 2 runs (114 atoms): 582 to 1,365 s each on 16 vCPUs (AMD EPYC).", "rev-vdW-DF2 relaxation of a slab in our DFT code (96 atoms): 58 s on 16 vCPUs (AMD EPYC).", "rev-vdW-DF2 single point on a slab in our DFT code, with a search for lower electronic states, 3 runs (96 to 114 atoms): 37 to 923 s each on 16 vCPUs (AMD EPYC).", "r²SCAN+rVV10 single point on a slab in our DFT code, with a search for lower electronic states, 2 runs (96 to 114 atoms): 276 to 521 s each on 16 vCPUs (AMD EPYC).", "optB88-vdW single point on a slab in our DFT code, with a search for lower electronic states, 2 runs (96 to 114 atoms): 70 to 145 s each on 16 vCPUs (AMD EPYC).", "RPBE single point on a slab in our DFT code, with a search for lower electronic states, 2 runs (96 to 114 atoms): 52 to 112 s each on 16 vCPUs (AMD EPYC).", "searches for saddles and their ends with a learned potential, and not DFT (114 atoms): 29 s on one shared H100.", "rev-vdW-DF2 force constants of an adsorbate by finite differences in our DFT code, 3 runs (114 atoms): 1,495 to 1,557 s each on 16 vCPUs (AMD EPYC)."]}